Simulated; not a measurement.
{"formula": "RaTa6O16", "space_group": "Amm2", "property": "relaxed structure and formation energy", "method": {"name": "r²SCAN", "program": "dft", "known_error": "On oxides and halides in our tests, it missed measured formation enthalpies by 0.07 eV per atom and volumes by 1% on average."}, "notes": ["A learned potential took the relaxation's first steps, and DFT finished it. No distortion of lower symmetry was looked for, except any that an order of spins or orbitals brings, so the crystal may be unstable against one.", "The values with spin–orbit coupling rest on a further run, with no atom moved. All the others leave it out.", "The hull is built from a list of measured and predicted phases of these elements, in the same method. Most of those were relaxed by a learned potential and then loosely by DFT, which in a few left the potential's cell as it was.", "In our tests the cohesive energies of 22 transition metals missed by 0.4 eV per atom on average, and a compound carries its elements' errors in proportion.", "A label such as Ta1 counts that element's sites, in the structure's order.", "The formation energy is relative to bcc Ra, bcc Ta and O₂ molecules.", "Our list of phases has no other structure of this formula, so none was compared.", "Nearly all the compounds of Ra from which the hull is built are copies of like elements' compounds, so a missing competing phase is likelier than usual.", "Radium has no stable isotope, so this crystal is radioactive.", "The gap in r²SCAN is typically 20 to 30% too narrow, by our tests."], "values": {"formation_energy_eV_per_atom": -3.136, "energy_above_hull_meV_per_atom": 14, "cohesive_energy_eV_per_atom": 7.25, "band_gap_eV": 2.69, "gap_is_direct": false, "least_direct_gap_eV": 3.46, "density_g_per_cm3": 8.54, "volume_Å3_per_atom": 13.26, "magnetic_order": "none", "formation_energy_with_spin_orbit_eV_per_atom": -3.132, "band_gap_with_spin_orbit_eV": 2.67, "least_direct_gap_with_spin_orbit_eV": 3.42, "dimensions_of_bonding": 3, "is_polar": true, "nearest_neighbours_Å": {"Ta–O": 1.88, "Ra–O": 2.74}, "neighbours": {"Ra": "11 O (9 at 2.74 to 2.94 and 2 at 3.41 Å) [4 more O at 3.72 Å]", "Ta1 and Ta3": "6 O at 1.94 to 2.07 Å [TaO₆ octahedron, angles 76 to 99°]", "Ta2": "7 O at 1.94 to 2.15 Å [TaO₇ pentagonal bipyramid]", "Ta4": "6 O at 1.88 to 2.14 Å [TaO₆ octahedron, uneven bonds, angles 72 to 104°]", "O1 and O5": "2 Ta at 1.95 to 1.96 Å (163 to 173° apart) and 1 Ra at 2.90 to 2.94 Å", "O2 and O9": "2 Ta at 1.88 to 1.96 Å (158 to 177° apart)", "O3 and O7": "3 Ta at 1.97 to 2.12 Å", "O4 and O8": "2 Ta at 1.94 to 2.02 Å (139 to 143° apart) and 2 Ra at 2.74 to 2.80 Å", "O6": "2 Ta at 1.94 Å (175° apart) and 1 Ra at 3.41 Å", "O10": "3 Ta (1 at 2.07, 1 at 2.14 and 1 at 2.15 Å)"}, "shortest_distances_of_other_pairs_Å": {"Ta–Ta": 3.24, "Ra–Ta": 3.58, "Ra–Ra": 3.89}, "lowest_mixture_of_other_formulas": [{"formula": "Ta2O5", "space_group": "C2/c", "share_of_atoms": 0.609, "formation_energy_eV_per_atom": -3.09, "structure_is_by_analogy": true}, {"formula": "RaTa2O6", "space_group": "Pbam", "share_of_atoms": 0.391, "formation_energy_eV_per_atom": -3.244, "structure_is_by_analogy": true}], "energy_above_that_mixture_meV_per_atom": 14}, "structure": {"cell": {"a": 3.886, "b": 10.285, "c": 15.258}, "sites": [["Ra", "2a", 0, 0, 0.0023], ["Ta", "2b", 0.5, 0, 0.1996], ["Ta", "2b", 0.5, 0, 0.4117], ["Ta", "4e", 0.5, 0.1856, 0.5867], ["Ta", "4e", 0.5, 0.1862, 0.8335], ["O", "2a", 0, 0, 0.1923], ["O", "2a", 0, 0, 0.4081], ["O", "2b", 0.5, 0, 0.5458], ["O", "2b", 0.5, 0, 0.8755], ["O", "4d", 0, 0.1788, 0.8516], ["O", "4d", 0, 0.1915, 0.5835], ["O", "4e", 0.5, 0.1218, 0.2996], ["O", "4e", 0.5, 0.1274, 0.1023], ["O", "4e", 0.5, 0.151, 0.7129], ["O", "4e", 0.5, 0.2005, 0.4513]], "relaxed_in": "r²SCAN", "before_relaxation": {"source": "a guess, made by putting other elements into another crystal's structure, with its cell estimated from like compounds, by learned potentials and a fit to DFT's volumes", "space_group": "Amm2", "cell": {"a": 3.885, "b": 10.278, "c": 15.323}, "sites": [["Ra", "2a", 0, 0, 0], ["Ta", "2b", 0.5, 0, 0.2001], ["Ta", "2b", 0.5, 0, 0.4118], ["Ta", "4e", 0.5, 0.186, 0.5853], ["Ta", "4e", 0.5, 0.1861, 0.8304], ["O", "2a", 0, 0, 0.1926], ["O", "2a", 0, 0, 0.408], ["O", "2b", 0.5, 0, 0.5449], ["O", "2b", 0.5, 0, 0.8742], ["O", "4d", 0, 0.1787, 0.8493], ["O", "4d", 0, 0.1938, 0.584], ["O", "4e", 0.5, 0.1219, 0.2998], ["O", "4e", 0.5, 0.1269, 0.1029], ["O", "4e", 0.5, 0.1485, 0.7114], ["O", "4e", 0.5, 0.2022, 0.4516]]}}, "notes_on_the_results": {"notes": ["Through its 11 O, Ra shares faces with 2 Ra and 2 Ta, and edges with 8 Ta. Through its 6 O, Ta1 shares faces with 2 Ra, an edge with 1 Ta, and corners with 6 Ta (Ta–O–Ta 139 to 173°). Through its 7 O, Ta2 shares edges with 5 Ta, and corners with 2 Ta. Through their 6 O, Ta3 and Ta4 each share edges with 2 Ra and 1 Ta, and corners with 6 Ta (Ta–O–Ta 139 to 175°).", "The relaxed crystal is itself among the listed phases, one built by analogy with a form of BaTa₆O₁₆.", "No moments survive from a start with parallel spins.", "The band gap is indirect, from the zone-boundary point k = (0.5, 0, 1) to the zone-boundary point k = (0, 0.5, 0.5). The least direct gap lies at the zone-boundary point k = (0, 0.5, 0.5). Here k is in the reciprocal axes of the conventional cell."]}, "run_times": {"relaxation_and_ground_state": ["The learned potential PET-MAD, first guess at the structure, which DFT may not use (23 atoms): 13 s on 4 vCPUs (AMD EPYC).", "r²SCAN single point, 3 runs (23 atoms): from 31 s (24 k-points) to 2.3 min (40 k-points, spin-polarised) on 4 vCPUs (Intel Xeon), summing to 4.2 min.", "r²SCAN relaxation (23 atoms, 40 k-points, 12 steps): 1.7 min on 16 vCPUs (Intel Xeon).", "r²SCAN single point with band energies, 2 runs (23 atoms, 40 k-points): 27 s (bands at 38 k-points) and 44 s (bands at 59 k-points) on 16 vCPUs (Intel Xeon).", "r²SCAN single point with band energies (23 atoms, 40 k-points, bands at 10 k-points): 70 s on 4 vCPUs (Intel Xeon).", "r²SCAN+SOC single point with band energies (23 atoms, 24 k-points, bands at 9 k-points): 2.7 min on 16 vCPUs (Intel Xeon).", "Together these used 1.9 vCPU-hours."]}}